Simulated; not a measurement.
{"formula": "RuS2", "space_group": "Pa-3", "property": "Raman spectrum", "method": {"name": "harmonic modes at Γ, from force constants, Born charges and Raman tensors by perturbation theory in r²SCAN, with Placzek's formula for a powder's areas at 532 nm and 300 K, off resonance", "program": "Our DFT code, with our own scripts for the modes, their symmetries and their areas", "known_error": "In our tests on 40 insulators, half of 110 measured Raman lines were met within 1.4%, and nine in ten within 7%; the line of largest area was the one that is measured strongest in 8 of 10 crystals (whose spectra we took from memory), and no efficiency was set against a measured one."}, "notes": ["Strongest means of largest area. Widths aren't calculated, and a narrow line may stand taller.", "Only a few kinds of bond are examined in naming a mode's motion, so it may also stretch others."], "caution": "Some of these results are doubtful; see the notes after them.", "structure": {"cell": {"a": 5.632}, "sites": [["Ru", "4a", 0, 0, 0], ["S", "8c", 0.3879, 0.3879, 0.3879]], "relaxed_in": "r²SCAN", "starting_structure": "a measured one from the Crystallography Open Database"}, "values": {"lines_allowed_by_symmetry": 5, "strongest_line_cm-1": 369, "strongest_line_percent_of_area": 57, "strongest_line_efficiency_1e-9_per_cm_per_sr": 4500, "total_efficiency_1e-9_per_cm_per_sr": 7800, "lines": [{"frequency_cm-1": 363, "symmetry": "Eg", "area_percent_of_strongest": 55, "kinetic_energy_and_motion": "S 100%"}, {"frequency_cm-1": 364, "symmetry": "Tg", "area_percent_of_strongest": 4, "kinetic_energy_and_motion": "S 100%"}, {"frequency_cm-1": 369, "symmetry": "Ag", "area_percent_of_strongest": 100, "kinetic_energy_and_motion": "S 100%; stretches S–S"}, {"frequency_cm-1": 396, "symmetry": "Tg", "area_percent_of_strongest": 13, "kinetic_energy_and_motion": "S 100%; stretches S–S"}, {"frequency_cm-1": 430, "symmetry": "Tg", "area_percent_of_strongest": 2, "kinetic_energy_and_motion": "S 100%"}], "optical_modes_by_where_symmetry_allows_them": {"Raman": "Ag + Eg + 3Tg", "infrared": "5Tu", "neither Raman nor infrared": "2Au + 2Eu"}, "mean_electronic_permittivity": 14.44}, "ground_state": {"method": "r²SCAN", "program": "our DFT code", "energy_above_hull_meV_per_atom": 0, "magnetic_order": "none"}, "notes_on_the_results": {"notes": ["In the vibration at 369 cm⁻¹, with the largest move of an atom taken as 0.1 Å, the first-order changes of length include +0.20 Å for S–S (2.19 Å long) and −0.02 Å for Ru–S (2.36 Å long).", "With a least direct gap of only 1.15 eV in r²SCAN, the Raman strengths are rough, and in our test a gap of 1.2 eV gave ZnO the wrong strongest line. They grow fast as a gap narrows, so any error in the gap shows in them, and a laser of 2.33 eV that is near the real gap, or above it, gives other strengths, by resonance.", "A separate calculation of its harmonic spectrum, by frozen waves, found no imaginary mode at its own wavevectors.", "The remaining notes are on the crystal's structure and ground state.", "An estimate puts this formula's other structure higher. It rests on a stored DFT result in ABINIT's r²SCAN, shifted by a fit to the scale of our DFT code's r²SCAN. Only the shift depends on a structure that a learned potential relaxed.", "At its size, the gap in r²SCAN is typically 20 to 40% too narrow, by our tests, and can be under half the real one."]}, "run_times": {"this_property": ["Our DFT code, r²SCAN DFPT Γ-point phonons, permittivity and Born charges with their ground state (12 atoms, 128 k-points, further k-points of its own for the field's response): 30 s on 16 vCPUs (AMD EPYC).", "Our DFT code, r²SCAN DFPT Raman tensors and χ⁽²⁾ with their ground state (12 atoms, 4×4×4 k-mesh, 6×6×6 k-mesh for the density and further k-points of its own for the field's response): 43 s on 16 vCPUs (AMD EPYC).", "Together these used 19 vCPU-minutes."]}}